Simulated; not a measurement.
{"formula": "Ag3PdF8", "space_group": "R-3m", "property": "surface energy and work function", "of": {"face": "(0 1 -1 2)", "terminations": ["F, with 2 Ag at 0.79 Å beneath it as cut", "F, with 2 F at 1.50 Å beneath it as cut"]}, "method": {"name": "r²SCAN on a slab", "program": "dft", "known_error": "In our r²SCAN tests on four faces of Fe and Ni, work functions were 0.25 to 1.0 eV too low, and Fe's mean surface energy matched measurement; other magnets' are untested."}, "notes": ["The slab was started in the crystal's magnetic order, and no other was tried at the face.", "The surface stress is rough: in our test on one face of a metal, it went from 0.8 to 1.9 N/m with the mesh and the thickness.", "The cut isn't flat, but goes round some atoms.", "The slab's two sides differ, so its energy and stress are their means, and any pair of numbers is in the order of the terminations.", "The slab is bare and stoichiometric. A learned potential (PET-OMat) chose its cut and starting positions, from which r²SCAN relaxed it, with its middle held. A reconstruction may have been missed, and no other thickness was tried.", "The remaining notes are on the crystal's structure and ground state.", "Without a U, r²SCAN can turn an insulating oxide or halide with moments into a metal.", "r²SCAN can give a metal moments that are too large, or that the real one lacks, and can choose the wrong order."], "caution": "The crystal's structure or ground state is in some doubt; see the notes after the results.", "structure": {"cell": {"a": 7.495, "c": 10.135}, "sites": [["Ag", "9d", 0.5, 0, 0.5], ["Pd", "3b", 0, 0, 0.5], ["F", "6c", 0, 0, 0.1514], ["F", "18h", 0.1248, 0.8752, 0.6056]], "relaxed_in": "r²SCAN", "starting_structure": "a guess, made by putting other elements into another crystal's structure, and relaxing or resizing it with learned potentials", "slab": {"atoms": 36, "thickness_A": 12.0, "surface_cell": {"a": 5.49, "b": 7.5, "gamma": 90.0}}}, "values": {"mean_surface_energy_J_per_m2": 0.49, "work_function_eV": [6.51, 8.22], "mean_tensile_surface_stress_averaged_over_directions_N_per_m": 0.8, "outer_atoms_move_out_from_slab_middle_A": [{"F": 0.05}, {"F": -0.14}]}, "ground_state": {"method": "r²SCAN", "program": "dft", "energy_above_hull_meV_per_atom": 0, "magnetic_order": "ferromagnetic", "kind_of_order_is_decided_in_this_method": false}, "notes_on_the_results": {"notes": ["The cut breaks 12.2 Ag–F (2.17 to 2.37 Å) bonds per nm², besides 9.7 Ag–F (2.70 Å) contacts, for the two new faces together.", "Another cut of this face gives 0.51 J/m².", "The remaining notes are on the crystal's structure and ground state.", "The magnetic order is undecided, since the lowest states are too close to rank with confidence.", "The ground state's Fermi level lies about 0.3 eV below a gap of about 0.6 eV, with 1 hole between them for every 12 atoms."]}, "run_times": {"this_property": ["The learned potential PET-OMat, first guess at the structure, which DFT may not use (12 atoms): 7 s on 4 vCPUs (Intel Xeon).", "The learned potential PET-OMat, screening and relaxations of candidate slabs, 3 runs (at most 96 atoms): from 1.8 min (1 face) to 6.7 min (13 faces) on 16 vCPUs, summing to 11 min.", "r²SCAN relaxation in a fixed cell, 4 runs (spin-polarised, cell with vacuum): from 38 s (48 atoms, 25 k-points, 5 steps) to 2.9 min (72 atoms, 20 k-points, 6 steps) on 16 vCPUs (AMD EPYC), summing to 5.6 min.", "r²SCAN single point, 8 runs (spin-polarised): from 35 s (48 atoms, 64 k-points, cell with vacuum) to 2.5 min (72 atoms, 40 k-points, cell with vacuum) on 16 vCPUs, summing to 12 min.", "Together these used 7.8 vCPU-hours.", "These runs were for 4 cuts of its faces together."]}}